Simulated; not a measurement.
{"formula": "GeO", "space_group": "Pca2_1", "property": "point defect", "of": {"defect": "interstitial Li"}, "method": {"name": "HSE06 supercell at one k-point, with the atoms held where r²SCAN+rVV10 left them after a search in PBEsol, and corrected for its size", "program": "VASP 6.6.1, with our DFT code for the band gap and the permittivities, and pydefect 0.10.1 for the correction"}, "notes": ["Charges from +1 to −1 were calculated, in a supercell of 64 atoms whose images lie 10.5 Å apart. There, at one mean-value k-point, away from Γ, VASP relaxed eight defect structures with PBEsol, and then, with r²SCAN+rVV10, the best at each charge that the defect held. A relaxation stops, often at its first step in the second functional, once it is predicted to gain under 4 meV more in the first or 8 meV in the second, and that gain is counted. One that runs out of steps may have up to 50 meV left. The size correction (after Kumagai and Oba) uses a static permittivity of 8.1 to 11.7 by axis.", "Only the nearest neighbours are listed, so longer bonds may be left out.", "The remaining notes are on the crystal's structure and ground state.", "The gap in r²SCAN+rVV10 is typically 20 to 30% too narrow, by our tests."], "caution": "Some of these results are doubtful; see the notes after them.", "values": {"host_band_gap_eV": 2.71, "stable_charges": [1, 0], "further_charges_may_be_stable": true, "transition_levels": [{"charges": "+1/0", "above_valence_band_eV": null, "below_conduction_band_eV": null}]}, "structure": {"cell": {"a": 5.054, "b": 5.268, "c": 4.739}, "sites": [["Ge", "4a", 0.0372, 0.22, 0], ["O", "4a", 0.1232, 0.0951, 0.369]], "relaxed_in": "r²SCAN+rVV10", "starting_structure": "a guess, made by putting other elements into another crystal's structure, and relaxing or resizing it with learned potentials"}, "ground_state": {"method": "r²SCAN+rVV10", "program": "our DFT code", "energy_above_hull_meV_per_atom": 170, "magnetic_order": "none"}, "notes_on_the_results": {"notes": ["VASP then ran HSE06 on two of the defect's structures and on the perfect cell, with the atoms held. Those are the states that were stable in r²SCAN or might become so, and the hybrid hasn't tested any other charge. The valence-band top is the perfect cell's highest level, moved by r²SCAN's step from its k-point to the true top, and the gap of 2.7 eV is HSE06's by our DFT code.", "As the Fermi level rises through the gap, the defect's charge goes from +1 to 0. (+1/0) isn't settled: at a charge of 0, the study in r²SCAN, with self-interaction taken out, traps its electron, and the hybrid binds it less than that study does, and by under 0.6 eV if at all, on a structure from that study. It isn't known whether the defect can turn negative.", "Counting from the valence-band top, the study from r²SCAN+rVV10's energies, in the same gap, has (+1/0) at 2.24 eV. That study's energy at a charge of 0 isn't plain r²SCAN's, whose self-interaction tends to spread a carrier. The trapped electron's energy is taken from its orbital, as calculated in the same structure without that carrier. Not all of that study's levels are settled.", "At a charge of +1, it has 1 O at 1.90 Å.", "With self-interaction taken out, the study in r²SCAN traps an electron 0.48 eV from the conduction-band bottom, at a charge of 0. Methods can differ by half an eV or more on such a carrier, even on one structure.", "These further numbers aren't settled. A state at a charge of 0 isn't counted, since a carrier is bound less than in r²SCAN with its self-interaction taken out. If it is counted, then by HSE06's own states, at +1 and 0, (+1/0) lies 0.22 eV below the conduction-band bottom.", "No starting structure put a second electron into the first one's distortion, so a state with two may lie lower than any here, which would deepen its level or add one.", "HSE06 often makes so wide a gap too narrow, by a few tenths of an eV or, in the widest, by over 2 eV, so levels may lie further from one edge or both than is given, and one just inside the true gap may be missed."], "on_the_method": {"known_error": "This sort of defect wasn't checked systematically, but donors' levels deeper than 0.1 eV were 0.3 eV from measured ones on average, and anion vacancies' 0.5 eV."}}, "run_times": {"this_property": ["Our DFT code, r²SCAN single point, 2 runs (8 atoms): 8 s (96 k-points) and 16 s (300 k-points) on 4 vCPUs (AMD EPYC).", "Our DFT code, r²SCAN single point with band energies, 2 runs (8 atoms, 96 k-points): 10 s (bands at 21 k-points) and 19 s (bands at 114 k-points) on 4 vCPUs (AMD EPYC).", "Our DFT code, HSE06 single point with band energies (8 atoms, 5×5×5 k-mesh, bands at 2 k-points): 34 s on 16 vCPUs (AMD EPYC).", "Our DFT code, r²SCAN single point with band energies (8 atoms, 192 k-points, bands at 4 k-points): 9 s on 4 vCPUs (AMD EPYC).", "Our DFT code, r²SCAN DFPT Γ-point phonons, permittivity and Born charges with their ground state (8 atoms, 108 k-points, further k-points of its own for the field's response): 20 s on 16 vCPUs (AMD EPYC).", "pydefect, finite-size charge corrections, 16 runs: 2 to 4 s each on 4 vCPUs (AMD EPYC), summing to 38 s.", "Its runs, timed or not, include those on the perfect crystal, and the semilocal search for the defect's structures."]}}